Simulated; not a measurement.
{"formula": "Ta4AlC3", "space_group": "P6_3/mmc", "property": "relaxed structure and ground state", "method": {"name": "BLYP", "program": "dft", "in_general": "The crystal is relaxed with density functional theory in a plane-wave PAW code, using BLYP, a GGA functional, with spin. DFT starts from a learned potential's guess (PET-MAD or PET-OMat) where that lies near the starting structure, and from the starting structure too where the guess goes far. A few collinear magnetic orders are tried wherever a moment survives, and the relaxation keeps the starting symmetry unless such an order lowers it. All this is at 0 K, for perfectly ordered crystals, without zero-point energy, spin–orbit coupling, a Hubbard U or long-range dispersion forces.", "caveats": ["Two forms have this group. This is β, with some Ta in trigonal prisms of C, and α is calculated apart."]}, "structure": {"cell": {"a": 3.139, "c": 24.869}, "sites": [["Ta", "4f", "1/3", "2/3", 0.0549], ["Ta", "4f", "1/3", "2/3", 0.6597], ["Al", "2c", "1/3", "2/3", 0.25], ["C", "2a", 0, 0, 0], ["C", "4e", 0, 0, 0.1109]], "relaxed_in": "BLYP", "starting_structure": "a calculated one from the Materials Project", "before_relaxation": {"space_group": "P6_3/mmc", "cell": {"a": 3.108, "c": 24.682}, "sites": [["Ta", "4f", "1/3", "2/3", 0.0546], ["Ta", "4f", "1/3", "2/3", 0.6592], ["Al", "2c", "1/3", "2/3", 0.25], ["C", "2a", 0, 0, 0], ["C", "4e", 0, 0, 0.1103]]}}, "values": {"volume_Å3_per_atom": 13.26, "density_g_per_cm3": 12.31, "formation_energy_eV_per_atom": -0.445, "band_gap_eV": 0.0, "magnetic_order": "none"}, "notes_on_the_results": {"notes": ["Relaxed Ta₄AlC₃: space group P6_3/mmc, 16 atoms in the primitive cell, 13.26 Å³ per atom, 12.31 g/cm³", "Neighbours: Ta1 has 6 C (3 at 2.27 and 3 at 2.29 Å) and 12 Ta (6 at 3.14, 3 at 3.17 and 3 at 3.28 Å) [TaC₆ trigonal prism]. Ta2 has 3 C at 2.18 Å, 3 Al at 2.89 Å and 9 Ta (6 at 3.14 and 3 at 3.17 Å). Al has 6 Ta at 2.89 Å and 6 Al at 3.14 Å [anticuboctahedron]. C1 has 6 Ta at 2.27 Å. C2 has 6 Ta (3 at 2.18 and 3 at 2.29 Å).", "Formation energy: −0.445 eV per atom, from bcc Ta (space group Im-3m), fcc Al (space group Fm-3m) and graphite (space group P6_3/mmc).", "Magnetism: no moments. No lower state came from starting with parallel spins.", "Band gap (BLYP): none, so it is a metal. Its electrons could fill whole bands, but these overlap the next by at least 1.44 eV. The density of states at the Fermi level, averaged over about 0.1 eV, is 0.30 per eV per atom."]}, "run_times": {"this_calculation": ["The learned potential PET-MAD, first guess at the structure, which DFT may not use (16 atoms): 8 s on 4 vCPUs (AMD EPYC).", "BLYP single point, 5 runs (16 atoms): from 5 s (242 k-points, light settings) to 16 s (242 k-points, spin-polarised, light settings) on 4 vCPUs (AMD EPYC), summing to 50 s.", "BLYP relaxation, 2 runs (16 atoms): 23 s (288 k-points, 9 steps) and 35 s (512 k-points, 6 steps) on 16 vCPUs (AMD EPYC).", "BLYP single point with band energies (16 atoms, 294 k-points, bands at 116 k-points): 15 s on 16 vCPUs (Intel Xeon).", "Together these used 23 vCPU-minutes."]}}